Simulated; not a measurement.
{"formula": "Rb3AuPb4", "space_group": "Pmmn", "property": "elastic stiffness", "method": {"name": "r²SCAN, from the stresses under strains of about 1% with the atoms relaxed, at 0 K", "program": "dft", "known_error": "In our tests of r²SCAN on semiconductors and insulators without moments, the bulk modulus was typically 6% from the measured one (167 crystals), and the shear modulus 4%, mostly too high (57)."}, "notes": ["The constants are the independent ones, in Voigt's notation, with x along a and y in the plane of a and b.", "The first three moduli are a polycrystal's, as Hill's means of Reuss's and Voigt's bounds, and they give the sound speeds and the Debye temperature. The hydrostatic bulk modulus is a single crystal's, in the limit of zero pressure. The minimum conductivity is Cahill's estimate of what vibrations alone would carry in the same solid fully disordered, at high temperature, and isn't the crystal's.", "An elastically stable crystal can still have unstable vibrations.", "The values leave out spin–orbit coupling.", "The remaining notes are on the crystal's structure and ground state.", "Without spin–orbit coupling, the gap in r²SCAN of a compound of Pb, Bi or Po can be far wider than the real one, as it is in PbTe and Bi₂Te₃."], "caution": "The crystal's structure or ground state is in some doubt; see the notes after the results.", "values": {"bulk_modulus_GPa": 14.4, "shear_modulus_GPa": 7.1, "young_modulus_GPa": 18.2, "poisson_ratio": 0.29, "elastically_stable": true, "elastic_constants_GPa": {"C11": 24.5, "C12": 8.2, "C13": 8.2, "C22": 18.6, "C23": 6.2, "C33": 49.3, "C44": 5.1, "C55": 5.2, "C66": 5.5}, "density_g_per_cm3": 6.41, "hydrostatic_bulk_modulus_GPa": 13.4, "bulk_modulus_bounds_GPa": [13.4, 15.3], "shear_modulus_bounds_GPa": [6.3, 7.8], "universal_anisotropy_index": 1.3, "bulk_over_shear_modulus": 2.03, "young_moduli_along_x_y_z_GPa": [20.3, 15.6, 45.8], "linear_compressibilities_along_x_y_z_per_TPa": [23.8, 39.5, 11.4], "longitudinal_sound_speed_km_per_s": 1.93, "transverse_sound_speed_km_per_s": 1.05, "mean_sound_speed_km_per_s": 1.17, "debye_temperature_K": 101, "minimum_lattice_thermal_conductivity_W_per_m_K": 0.19}, "structure": {"origin_choice": 2, "cell": {"a": 7.182, "b": 13.408, "c": 6.896}, "sites": [["Rb", "2a", 0.25, 0.25, 0.0528], ["Rb", "4e", 0.25, 0.0001, 0.6753], ["Au", "2b", 0.25, 0.75, 0.8159], ["Pb", "4e", 0.25, 0.6292, 0.1674], ["Pb", "4f", 0.5213, 0.25, 0.5351]], "relaxed_in": "r²SCAN", "starting_structure": "a calculated one from the Materials Project"}, "ground_state": {"method": "r²SCAN", "program": "dft", "energy_above_hull_meV_per_atom": 0, "magnetic_order": "none"}, "notes_on_the_results": {"notes": ["The remaining notes are on the crystal's structure and ground state.", "The crystal's relaxation moved far from the starting structure."]}, "run_times": {"this_property": ["r²SCAN relaxation in a fixed cell for the elastic constants, 6 runs (16 atoms, 72 k-points): from 54 s (3 steps) to 4.3 min (5 steps) on 4 vCPUs, summing to 13 min.", "r²SCAN relaxation in a fixed cell for the elastic constants (16 atoms, 72 k-points, 3 steps): 27 s on 16 vCPUs (AMD EPYC).", "r²SCAN single point for the elastic constants (16 atoms, 72 k-points): 16 s on 4 vCPUs (AMD EPYC 9R45).", "Together these used 58 vCPU-minutes."]}}